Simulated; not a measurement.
{"formula": "Zr", "space_group": "P6_3/mmc", "property": "the elastic constants, and the bulk, shear and Young's moduli", "method": {"name": "small strains, starting from the crystal as relaxed in OFR2", "program": "VASP 6.6.1", "run_in": "OFR2", "as_run": ["VASP strained the relaxed crystal, in OFR2."], "in_general": "The cell is strained slightly along each independent direction, its atoms are relaxed, and the elastic constants are read from the stresses, in the ground state's own method and magnetic order. The moduli are Hill's means for a dense polycrystal at 0 K. They say how a perfect crystal gives at first, and nothing of when it yields or breaks. Our DFT code, VASP or ABINIT gives the forces and stresses, and our own scripts fit the constants to them. Outside our DFT code they also relax the atoms, and they correct VASP's stress for its cutoff."}, "notes": ["VASP strained the relaxed crystal, in OFR2."], "structure": {"cell": {"a": 3.238, "c": 5.144}, "sites": [["Zr", "2c", "1/3", "2/3", 0.25]], "relaxed_in": "OFR2", "starting_structure": "a measured one from the Crystallography Open Database"}, "values": {"bulk_modulus_in_GPa": 96, "shear_modulus_in_GPa": 41, "Young's_modulus_in_GPa": 107}, "notes_on_the_results": {"notes": ["Elastic constants in GPa (atoms relaxed under strains of about 2%, x along a and y in the plane of a and b): C₁₁ = 151, C₁₂ = 66.4, C₁₃ = 64.9, C₃₃ = 174, C₄₄ = 35.2.", "A polycrystal, by Hill's mean: bulk modulus 96.4 GPa, shear modulus 40.8 GPa, Young's modulus 107 GPa, Poisson's ratio 0.31."]}, "run_times": {"this_calculation": ["The learned potential PET-OMat, finite-difference Hessian to precondition DFT's relaxation, 4 runs (2 atoms): 1 to 13 s each on 4 vCPUs (AMD EPYC), summing to 28 s.", "VASP, OFR2 relaxation in a fixed cell for the elastic constants, 2 runs (2 atoms, 10,000 k-points, 1 step): 8.2 to 11 min each on 16 vCPUs (Intel Xeon).", "VASP, OFR2 relaxation in a fixed cell for the elastic constants, 2 runs (2 atoms, 10,000 k-points, 17 steps): 1.8 to 2.2 h each on 32 vCPUs (AMD EPYC).", "Together these used 135 vCPU-hours."]}}